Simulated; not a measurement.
{"formula": "Zr6Fe2Ga", "space_group": "Immm", "property": "plasma frequency and Fermi velocity", "method": {"name": "r²SCAN", "program": "The DFT code and BoltzTraP2 26.3.1", "known_error": "In our tests on 28 metals, its plasma frequencies missed the measured ones by 13% in the median and were mostly too high, most of all in the magnets Fe and FeSn, at 1.7 and 2.6 times the measured."}, "notes": ["BoltzTraP2 interpolated the bands from 677 irreducible k-points. The sums over the Fermi surface are at 300 K, without spin–orbit coupling. The plasma frequency is Drude's, unscreened. All electrons are taken to have one mean free path λ, which isn't calculated. Correlations that make electrons heavier are left out.", "These are the figures of the magnetic order that is given, and can change much with that order.", "The remaining notes are on the crystal's structure and ground state.", "r²SCAN puts the magnetic metals Cr, Fe and Co too low in energy beside many of their compounds, so one that has been made can seem unstable, most of all where that element is among its competing phases.", "r²SCAN can give a metal moments that are too large, or that the real one lacks, and can choose the wrong order."], "caution": "The crystal's structure or ground state is in some doubt; see the notes after the results.", "structure": {"cell": {"a": 8.405, "b": 8.648, "c": 9.863}, "sites": [["Zr", "8l", 0, 0.3036, 0.2351], ["Zr", "8m", 0.19, 0, 0.1683], ["Zr", "8n", 0.2931, 0.3092, 0], ["Fe", "4g", 0, 0.1682, 0], ["Fe", "4i", 0, 0, 0.3789], ["Ga", "2b", 0, 0.5, 0.5], ["Ga", "2d", 0.5, 0, 0.5]], "relaxed_in": "r²SCAN", "starting_structure": "a calculated one from the Alexandria database"}, "values": {"plasma_frequency_eV": 1.91, "rms_fermi_velocity_1e5_m_per_s": 1.78, "resistivity_times_mean_free_path_1e-16_ohm_m2": 25.9, "lowest_plasma_frequency_eV": 1.84, "highest_plasma_frequency_eV": 1.97, "resistivity_times_mean_free_path_along_best_axis_1e-16_ohm_m2": 23.9, "resistivity_times_mean_free_path_along_worst_axis_1e-16_ohm_m2": 28.0, "spin_polarisation_of_current_percent": 23}, "ground_state": {"method": "r²SCAN", "program": "dft", "energy_above_hull_meV_per_atom": 146, "magnetic_order": "ferrimagnetic", "kind_of_order_is_decided_in_this_method": false}, "notes_on_the_results": {"notes": ["The plasma frequency is 1.97 eV along a, 1.91 along c and 1.84 along b, with a root mean square of 1.91.", "The resistivity times λ is 23.9 × 10⁻¹⁶ Ω m² along a, 26.2 along c and 28.0 along b, with a harmonic mean of 25.9.", "The mean plasma frequency is 1.50 eV for the majority spin and 1.18 eV for the minority spin, which add in squares. In these sums the two spins have 0.54 and 0.33 states per eV and atom, with root-mean-square velocities of 1.77 and 1.79 × 10⁵ m/s. With one relaxation time, the current's spin polarisation is 23%, in favour of the majority spin.", "The remaining notes are on the crystal's structure and ground state.", "The magnetic order is undecided, since the lowest states are too close to rank with confidence."]}, "run_times": {"this_property": ["r²SCAN single point with band energies, 8 runs (18 atoms, 256 k-points, spin-polarised): from 25 s (bands at 46 k-points) to 3.4 min (bands at 338 k-points) on 16 vCPUs, summing to 16 min.", "BoltzTraP2, band interpolation and Boltzmann transport, 4 runs (18 atoms, 26 bands): from 7 s (46 irreducible k-points) to 10 s (677 irreducible k-points) on 4 vCPUs (Intel Xeon), summing to 32 s.", "Together these used 4.3 vCPU-hours."]}}